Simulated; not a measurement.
{"formula": "La2Hf2O7", "space_group": "Cmc2_1", "property": "phonon spectrum", "method": {"name": "harmonic phonons by finite displacements in r²SCAN", "program": "Our DFT code for the forces and phonopy 4.13 for the interpolation, with our own scripts for the force constants and sums", "known_error": "In our tests of r²SCAN, 11 of 136 crystals with a measured structure had an imaginary mode, and in 7 crystals whose lowest mode was at 20i to 73i cm⁻¹, VASP's lay within 9 cm⁻¹ of it."}, "notes": ["The force constants are from frozen waves at 12 distinct wavevectors, on a superlattice that is at least 11 Å across.", "The LO–TO splitting is from Born charges and ε∞ found by perturbation theory in our DFT code with r²SCAN.", "The optical frequencies at Γ are without the shift of the longitudinal modes.", "The zone's boundary is listed only where a wave doubles the cell.", "The dispersion's lines are in the reciprocal axes of the conventional cell, and run from Γ up to the wave that doubles the primitive cell. A point with * is interpolated, which is least sure for the lowest branches, and can make a real mode imaginary. At ζ = 0 the longitudinal modes have their shift for that direction.", "A negative frequency is an imaginary one.", "Wavevectors q are in the reciprocal axes of the conventional cell. After ≡ comes the shortest equivalent one.", "The values leave out spin–orbit coupling.", "The remaining notes are on the crystal's structure and ground state.", "The gap in r²SCAN is typically 20 to 30% too narrow, by our tests."], "caution": "Some of these results are doubtful; see the notes after them.", "structure": {"cell": {"a": 4.076, "b": 27.328, "c": 5.754}, "sites": [["La", "4a", 0, 0.0572, 0], ["La", "4a", 0, 0.215, 0.4316], ["Hf", "4a", 0, 0.3418, 0.4513], ["Hf", "4a", 0, 0.446, 0.9676], ["O", "4a", 0, 0.0426, 0.4453], ["O", "4a", 0, 0.1495, 0.9508], ["O", "4a", 0, 0.2842, 0.6791], ["O", "4a", 0, 0.2911, 0.1886], ["O", "4a", 0, 0.39, 0.7403], ["O", "4a", 0, 0.4104, 0.2729], ["O", "4a", 0, 0.4866, 0.6432]], "relaxed_in": "r²SCAN", "starting_structure": "a guess, made by putting other elements into another crystal's structure, and relaxing or resizing it with learned potentials"}, "values": {"has_imaginary_modes": true, "most_imaginary_frequency_cm-1": -99, "most_imaginary_at": "q = (1/2, 1/2, 0)", "highest_frequency_cm-1": 827, "optical_frequencies_at_gamma_cm-1": [35, 54, 64, 72, 85, 85, 98, 98, 101, 104, 104, 108, 120, 123, 124, 130, 141, 155, 167, 179, 185, 201, 201, 206, 218, 218, 236, 239, 244, 255, 261, 267, 273, 277, 279, 279, 280, 310, 327, 333, 334, 338, 346, 355, 356, 409, 437, 457, 460, 463, 509, 562, 564, 568, 571, 577, 597, 602, 605, 639, 672, 774, 775], "highest_longitudinal_frequency_at_gamma_cm-1": 786, "frequencies_at_zone_boundary_cm-1": {"q = (1/2, 1/2, 0)": [-99, -94, 71, 74, 81, 89, 94, 96, 102, 106, 108, 111, 112, 114, 122, 124, 132, 160, 168, 170, 172, 182, 193, 203, 213, 217, 220, 225, 227, 228, 239, 243, 248, 250, 254, 270, 273, 284, 290, 302, 333, 349, 356, 365, 379, 398, 404, 413, 460, 471, 471, 489, 489, 491, 512, 544, 549, 556, 594, 598, 624, 625, 784, 793, 822, 827], "q = (1/2, 1/2, 1/2)": [-89, -89, 58, 58, 81, 81, 87, 87, 97, 97, 107, 107, 109, 109, 144, 144, 153, 153, 167, 167, 174, 174, 184, 184, 204, 204, 224, 224, 229, 229, 255, 255, 268, 268, 284, 284, 309, 309, 335, 335, 357, 357, 367, 367, 374, 374, 385, 385, 460, 460, 485, 485, 496, 496, 516, 516, 528, 528, 616, 616, 622, 622, 802, 802, 811, 811], "q = (1, 0, 0) ≡ (0, 1, 0)": [16, 24, 34, 41, 48, 59, 67, 85, 86, 92, 100, 101, 102, 108, 117, 119, 121, 123, 124, 153, 157, 168, 177, 185, 202, 204, 207, 214, 223, 234, 243, 245, 255, 260, 264, 267, 280, 282, 288, 308, 326, 329, 339, 340, 345, 350, 356, 409, 421, 436, 450, 470, 483, 534, 562, 568, 572, 577, 597, 600, 606, 638, 649, 682, 774, 786], "q = (1, 0, 1/2) ≡ (0, 1, 1/2)": [60, 60, 76, 76, 77, 77, 87, 87, 88, 88, 99, 99, 108, 108, 115, 115, 132, 132, 147, 147, 169, 169, 183, 183, 199, 199, 201, 201, 241, 241, 261, 261, 271, 271, 285, 285, 302, 302, 308, 308, 313, 313, 329, 329, 356, 356, 363, 363, 419, 419, 453, 453, 516, 516, 540, 540, 572, 572, 585, 585, 593, 593, 735, 735, 744, 744], "q = (0, 0, 1/2)": [61, 61, 74, 74, 79, 79, 83, 83, 94, 94, 100, 100, 102, 102, 115, 115, 130, 130, 152, 152, 170, 170, 183, 183, 199, 199, 201, 201, 238, 238, 261, 261, 273, 273, 285, 285, 299, 299, 310, 310, 313, 313, 329, 329, 356, 356, 363, 363, 418, 418, 453, 453, 513, 513, 543, 543, 572, 572, 585, 585, 593, 593, 735, 735, 744, 744]}, "dispersion_cm-1": {"(ζ, 0, 0)": {"ζ = 0": [0, 0, 0, 35, 54, 65, 72, 85, 85, 98, 99, 101, 104, 108, 109, 120, 123, 130, 137, 141, 155, 167, 179, 185, 201, 201, 217, 218, 218, 236, 239, 244, 255, 267, 273, 277, 279, 279, 280, 307, 327, 333, 334, 338, 346, 355, 355, 409, 437, 444, 457, 460, 463, 509, 562, 564, 568, 577, 582, 602, 605, 639, 672, 725, 774, 775], "ζ = 1/2*": [-99, -94, 70, 75, 81, 91, 91, 98, 101, 105, 110, 110, 112, 114, 123, 124, 132, 163, 165, 168, 174, 182, 194, 203, 213, 216, 219, 226, 227, 235, 235, 237, 251, 252, 255, 270, 271, 285, 290, 302, 333, 348, 357, 365, 379, 398, 403, 413, 460, 471, 471, 489, 489, 491, 512, 544, 548, 556, 594, 598, 624, 625, 784, 793, 822, 827], "ζ = 1": [16, 24, 34, 41, 48, 59, 67, 85, 86, 92, 100, 101, 102, 108, 117, 119, 121, 123, 124, 153, 157, 168, 177, 185, 202, 204, 207, 214, 223, 234, 243, 245, 255, 260, 264, 267, 280, 282, 288, 308, 326, 329, 339, 340, 345, 350, 356, 409, 421, 436, 450, 470, 483, 534, 562, 568, 572, 577, 597, 600, 606, 638, 649, 682, 774, 786]}, "(0, ζ, 0)": {"ζ = 0": [0, 0, 0, 35, 54, 64, 72, 85, 87, 98, 101, 104, 104, 107, 108, 120, 124, 124, 130, 141, 155, 174, 179, 185, 201, 201, 206, 218, 222, 237, 239, 244, 255, 261, 267, 277, 279, 279, 280, 310, 327, 329, 334, 338, 346, 355, 356, 409, 419, 437, 457, 462, 484, 534, 562, 568, 571, 577, 597, 601, 605, 639, 648, 682, 774, 786], "ζ = 1/2*": [10, 19, 22, 37, 54, 55, 80, 80, 86, 96, 99, 102, 103, 107, 114, 119, 123, 124, 125, 148, 156, 171, 179, 185, 202, 204, 205, 216, 223, 235, 242, 244, 255, 260, 265, 271, 279, 280, 286, 309, 327, 329, 337, 339, 345, 353, 356, 409, 420, 436, 453, 467, 484, 534, 562, 568, 571, 577, 597, 600, 606, 639, 648, 682, 774, 786], "ζ = 1": [16, 24, 34, 41, 48, 59, 67, 85, 86, 92, 100, 101, 102, 108, 117, 119, 121, 123, 124, 153, 157, 168, 177, 185, 202, 204, 207, 214, 223, 234, 243, 245, 255, 260, 264, 267, 280, 282, 288, 308, 326, 329, 339, 340, 345, 350, 356, 409, 421, 436, 450, 470, 483, 534, 562, 568, 572, 577, 597, 600, 606, 638, 649, 682, 774, 786]}, "(0, 0, ζ)": {"ζ = 0": [0, 0, 0, 42, 54, 64, 72, 85, 91, 98, 99, 104, 104, 105, 115, 120, 123, 124, 130, 141, 164, 167, 179, 185, 201, 204, 206, 218, 223, 236, 244, 253, 261, 267, 273, 274, 277, 279, 280, 310, 327, 329, 333, 338, 346, 355, 356, 368, 428, 441, 460, 463, 509, 512, 564, 568, 571, 575, 577, 597, 602, 638, 672, 699, 774, 775], "ζ = 1/4*": [33, 48, 60, 68, 70, 73, 77, 85, 89, 97, 98, 102, 103, 108, 115, 118, 122, 122, 139, 145, 169, 170, 182, 185, 201, 202, 204, 211, 237, 242, 256, 262, 265, 266, 276, 277, 280, 280, 298, 308, 317, 330, 331, 336, 350, 350, 357, 371, 420, 441, 446, 461, 511, 518, 553, 563, 571, 571, 575, 578, 593, 620, 706, 716, 761, 766], "ζ = 1/2": [61, 61, 74, 74, 79, 79, 83, 83, 94, 94, 100, 100, 102, 102, 115, 115, 130, 130, 152, 152, 170, 170, 183, 183, 199, 199, 201, 201, 238, 238, 261, 261, 273, 273, 285, 285, 299, 299, 310, 310, 313, 313, 329, 329, 356, 356, 363, 363, 418, 418, 453, 453, 513, 513, 543, 543, 572, 572, 585, 585, 593, 593, 735, 735, 744, 744]}}, "density_of_states": {"bin_width_cm-1": 50, "percent_of_modes": [1, 12, 12, 11, 9, 11, 7, 7, 2, 6, 5, 5, 4, 0, 1, 3, 1], "percent_imaginary": 1.5}, "mean_frequency_cm-1": null, "zero_point_energy_meV_per_atom": null, "vibrational_entropy_J_per_K_mol_atoms": null, "isochoric_heat_capacity_J_per_K_mol_atoms": null}, "measured": ["Measured on La2Hf2O7 (pyrochlore, Fd-3m): highest zone-centre phonon 755 cm⁻¹ (powder, highest Raman-active mode, F2g, Raman spectroscopy)."], "ground_state": {"method": "r²SCAN", "program": "our DFT code", "energy_above_hull_meV_per_atom": 64, "magnetic_order": "none"}, "notes_on_the_results": {"notes": ["There are imaginary modes at 6 of the 12 wavevectors that were calculated. The lowest calculated mode is 99i cm⁻¹ at q = (1/2, 1/2, 0). It has 87% of its kinetic energy on O and 12% on La. O moves furthest. So the crystal would distort at 0 K, unless zero-point motion prevents it. Heat can make such a structure stable, which harmonic phonons can't show.", "The sums over the modes don't count as values, since they need every mode to be real. With every imaginary mode, which is 1.5% of all, taken as a real one of the same size, the sums over the zone give a mean frequency of 306 cm⁻¹, a zero-point energy of 57.0 meV per atom, and at 298 K an entropy of 24.0 and a heat capacity of 20.2 J/(K·mol of atoms). The lowest gap in the spectrum runs from 639 to 648 cm⁻¹.", "The remaining notes are on the crystal's structure and ground state.", "The crystal lies 64 meV per atom above another structure of this formula, one from the Materials Project in space group Fd-3m."]}, "run_times": {"this_property": ["Our DFT code, r²SCAN single point (22 atoms, 48 k-points): 30 s on 4 vCPUs (AMD EPYC).", "Our DFT code, r²SCAN single point, 176 runs: from 14 s (22 atoms, 48 k-points) to 57 s (44 atoms, 24 k-points) on 16 vCPUs (AMD EPYC), summing to 92 min.", "Our DFT code, r²SCAN single point, 151 runs: from 32 s (66 atoms, 16 k-points) to 4.7 min (132 atoms, 8 k-points) on 16 vCPUs, summing to 3.7 h.", "Our DFT code, r²SCAN DFPT permittivity and Born charges with their ground state (22 atoms, 40 k-points, further k-points of its own for the field's response): 27 s on 16 vCPUs (AMD EPYC).", "phonopy, phonon spectrum and thermal properties from given force constants (22 atoms): 15 s on 4 vCPUs (Intel Xeon).", "phonopy, phonon density of states from given force constants (22 atoms): 4 s on 4 vCPUs (AMD EPYC).", "phonopy, phonon dispersion from given force constants (22 atoms): 2 s on 4 vCPUs (AMD EPYC).", "Together these used 84 vCPU-hours."]}}